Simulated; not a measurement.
{"material": "AlN with Ca on 8.33% of the cation sites and Ti on 8.33% of the cation sites, as a (0001) film at 0% biaxial strain", "series": ["AlN with 4 X on cation sites and 4 Ti on cation sites, in a cell of 48 formula units, as a film at 0% strain: the element X changes", "AlN with 4 Ca on cation sites and 4 X on cation sites, in a cell of 48 formula units, as a film at 0% strain: the element X changes", "AlN with n Ca on cation sites and n Ti on cation sites, in a cell of 48 formula units, as a film at 0% strain: the number n changes", "AlN with 4 Ca on cation sites and 4 Ti on cation sites, in a cell of 48 formula units, as a film: the strain changes"], "method": "Plane-wave PAW DFT in our DFT code, with static nuclei, in a neutral periodic cell of 48 formula units, Al40Ca4Ti4N48. Structures were searched with the learned potential PET-MAD, which also proposed the steps, and relaxed on r²SCAN+rVV10's forces at the k-point (¼, ¼, ¼). Values in r²SCAN, PBEsol and LDA are each relaxed again in that functional, on its own lattice, and HSE06's are single points on the r²SCAN+rVV10 structures. Energies, gaps and charges are taken on four k-points that include Γ, after a search for lower electronic states, which also tries spin in the main method, and in the others if the gap is narrow. A gap is between the last filled and the first empty level there, a defect's included. The smooth cutoff is centred at 570 eV, or 510 eV in HSE06. The film is a bulk cell with no surfaces, whose plane is held at this strain from the same composition's stress-free wurtzite phase (positive is tensile). Its height is free. The cations are in one fixed quasi-random arrangement. Coordinations are Hoppe's effective ones, with their weighted bond lengths. The dopants' and vacancies' sites aren't searched again in the reversed state, so it can differ in energy. Uniform reversal is a climbing elastic band on which the columns of atoms along c are held in step. The atoms are otherwise free. A barrier is its top over the starting state. That top wasn't tested for a second unstable direction, so a lower way may lie beside it. The polarisation is half the charge that a reversal moves along c, by Berry phases. Those phases, and the images' and the reversed state's energies, are at (¼, ¼, ¼). The steepest slope is the field along c at which the band's own path would run downhill throughout. Nothing is relaxed in a field, so it only estimates the intrinsic coercive field. Real films switch by nuclei and moving walls, at lower fields. The free path holds no atoms, and its barrier depends on the cell's size. It was searched with PET-MAD, on which its way between the saddles rests. The other methods have only the saddle that is highest in the main one.", "known_errors": ["The checks against measurements give mean differences, for r²SCAN+rVV10 unless another method is named. Our marks were set beforehand. A value's is in brackets, and changes between compositions or stresses have to be within 50% of their size, with 80% going the right way.", "The polarisation, against the remanent one of AlScN, AlBN, AlYN, AlGdN, GaScN and ZnMgO films: 7% off on 15 values (mark 10%); the changes are 37% off; 6 of 6 go the right way. This met our marks.", "The steepest slope of a uniform reversal's energy against its polarisation, in stress-free cells, against alloy films' coercive fields: 4.0 times as large on 9 values (mark 50%). This missed our marks. In clamped AlScN it's 6 times. Films switch by nuclei and moving walls.", "That slope's relative changes, against those of coercive fields: the changes are 39% off; 12 of 14 go the right way. This met our marks.", "Barriers have no measured values. Other dopants weren't checked, nor the effects of vacancies.", "VASP's r²SCAN+rVV10 differs by 1% on 6 barriers (of 228 meV per formula unit on average).", "In undoped crystals, on 24 barriers (of 409 meV per formula unit on average), the differences from the RPA are 3% for r²SCAN+rVV10, 4% for r²SCAN, 8% for PBEsol, 4% for LDA and 2% for HSE06.", "The free path is searched twice, the second time harder, and the lower sound one is kept. ", "Our DFT code warns that the Berry phases' mesh is coarse, but 2×2×4 k-points changed 7 polarisations by 0.2% at most.", "Another quasi-random arrangement of the dopants changed 12 uniform barriers by 4% on average, and 19 meV per formula unit at most."], "starting_state": {"r²SCAN+rVV10": {"a_A": 3.18, "c_A": 5.02, "c_over_a": 1.579, "mean_u": 0.3855, "least_and_most_buckling_of_a_column_A": [0.31, 0.66], "volume_per_cation_site_A3": 21.98, "by_element": {"Al": {"coordination": 3.9, "bond_A": 1.896, "bader_charge_e": 2.49}, "Ca": {"coordination": 4.0, "bond_A": 2.24, "bader_charge_e": 1.43}, "Ti": {"coordination": 4.0, "bond_A": 1.937, "bader_charge_e": 2.05}, "N": {"coordination": 3.7, "bond_A": 1.905, "bader_charge_e": -2.37}}, "mean_stress_in_the_plane_GPa": 0.0}, "gap_eV": {"r²SCAN+rVV10": 1.99, "HSE06": 2.96}}, "uniform_reversal": {"by the layered hexagonal structure": {"motion": "Each buckled layer flattens, and buckles the other way.", "barrier_meV_per_formula_unit": {"r²SCAN+rVV10": 366.8, "r²SCAN": 373.2, "PBEsol": 322.0, "LDA": 323.7, "HSE06": 364.1}, "polarisation_uC_per_cm2": {"r²SCAN+rVV10": 126.8, "r²SCAN": 126.7, "PBEsol": 125.6, "LDA": 127.3}, "steepest_slope_as_a_field_there_and_back_MV_per_cm": {"r²SCAN+rVV10": [32.7, 31.4], "r²SCAN": [32.9, 31.7], "PBEsol": [29.3, 27.9], "LDA": [29.9, 28.7]}, "reversed_state's_energy_meV_per_formula_unit": {"r²SCAN+rVV10": 15.3, "r²SCAN": 15.2, "PBEsol": 13.8, "LDA": 14.3}, "r²SCAN+rVV10": {"anions'_mean_travel_against_the_cations_A": 1.154, "effective_charge_of_an_anion_over_that_travel_e": -3.01, "images": {"charge_switched_uC_per_cm2": [0.0, 7.0, 18.2, 35.3, 62.2, 93.9, 127.0, 162.0, 194.5, 219.8, 235.9, 246.7, 253.6], "energy_meV_per_formula_unit": [0.0, 17.0, 65.2, 141.0, 246.2, 333.7, 366.7, 330.8, 240.6, 143.8, 75.2, 31.2, 15.3], "largest_force_left_eV_per_A": 0.04}}, "top": {"r²SCAN+rVV10": {"a_A": 3.18, "c_A": 4.472, "c_over_a": 1.406, "mean_u": 0.501, "least_and_most_buckling_of_a_column_A": [-0.02, 0.0], "volume_per_cation_site_A3": 19.58, "by_element": {"Al": {"coordination": 3.5, "bond_A": 1.836, "bader_charge_e": 2.52}, "Ca": {"coordination": 4.5, "bond_A": 2.144, "bader_charge_e": 1.35}, "Ti": {"coordination": 4.2, "bond_A": 1.92, "bader_charge_e": 2.05}, "N": {"coordination": 3.4, "bond_A": 1.852, "bader_charge_e": -2.38}}, "mean_stress_in_the_plane_GPa": -29.8}, "gap_eV": {"r²SCAN+rVV10": 1.29, "HSE06": 2.15}}}}, "lowest_free_path_found": {"search": "PET-MAD relaxed 10 paths, towards 1 reversed state. The one that was kept, by its r²SCAN+rVV10 top, began as the route by the layered hexagonal structure, taken as a moving front. It has 21 high summits in PET-MAD, of which r²SCAN+rVV10 refined 1.", "barrier_meV_per_formula_unit": {"r²SCAN+rVV10": 82.1, "r²SCAN": 78.7, "PBEsol": 78.5, "LDA": 81.7, "HSE06": 78.5}, "r²SCAN+rVV10": {"barrier_eV_per_cell": 3.94, "barrier_over_the_lowest_uniform_one": 0.22, "columns_at_the_top": {"under a fifth of the way": 7, "on their way": 1, "over four fifths of the way": 16}}, "top": {"r²SCAN+rVV10": {"a_A": 3.18, "c_A": 5.089, "c_over_a": 1.6, "mean_u": 0.543, "least_and_most_buckling_of_a_column_A": [-0.7, 0.66], "volume_per_cation_site_A3": 22.28, "by_element": {"Al": {"coordination": 3.9, "bond_A": 1.889, "bader_charge_e": 2.5}, "Ca": {"coordination": 3.9, "bond_A": 2.233, "bader_charge_e": 1.43}, "Ti": {"coordination": 4.0, "bond_A": 1.936, "bader_charge_e": 2.05}, "N": {"coordination": 3.7, "bond_A": 1.898, "bader_charge_e": -2.37}}, "mean_stress_in_the_plane_GPa": -1.3}, "gap_eV": {"r²SCAN+rVV10": 1.99, "HSE06": 2.94}}}, "changes": {"from": "AlN with Ca on 8.33% of the cation sites and Ti on 8.33% of the cation sites, stress-free", "the barrier to uniform reversal by the layered hexagonal structure, in meV per formula unit": {"r²SCAN+rVV10": 182.9, "r²SCAN": 179.5, "PBEsol": 175.8, "LDA": 182.1, "HSE06": 180.9, "methods_agree_on_the_sign": "yes"}, "the barrier on the lowest free path found, in meV per formula unit": {"r²SCAN+rVV10": 1.5, "r²SCAN": 2.3, "PBEsol": -0.7, "LDA": -1.2, "HSE06": 1.6, "methods_agree_on_the_sign": "too close to tell"}, "the polarisation that reverses by the layered hexagonal structure, in μC/cm²": {"r²SCAN+rVV10": 0.0, "r²SCAN": 0.0, "PBEsol": -0.1, "LDA": -0.1, "methods_agree_on_the_sign": "too close to tell"}}, "r²SCAN+rVV10_structure_at_the_top_by_the_layered_hexagonal_structure": {"cell_A": [[9.54, 0.0, 0.0], [0.0, 11.016, 0.0], [0.0, 0.0, 8.943]], "fractional_positions": {"Al": "0.0034 0.0006 0.9766; 0.1647 0.2466 0.9764; 0.9989 0.1653 0.2193; 0.1646 0.4130 0.2169; 0.9944 0.0006 0.4654; 0.1585 0.2504 0.4650; 0.9963 0.1661 0.7226; 0.1571 0.4063 0.7224; 0.0039 0.4998 0.9681; 0.1630 0.7546 0.9604; 0.0021 0.6672 0.2205; 0.1649 0.9190 0.2243; 0.9953 0.5008 0.4740; 0.1594 0.7487 0.4834; 0.9966 0.6637 0.7227; 0.1588 0.9224 0.7179; 0.3285 0.9992 0.9747; 0.4951 0.2511 0.9739; 0.3313 0.1690 0.2228; 0.4978 0.4143 0.2182; 0.5034 0.2500 0.4685; 0.3272 0.1628 0.7204; 0.3293 0.4972 0.9582; 0.5014 0.7478 0.9565; 0.4996 0.9205 0.2229; 0.5087 0.7490 0.4872; 0.5044 0.9241 0.7197; 0.8356 0.2549 0.9650; 0.6651 0.1680 0.2175; 0.6732 0.0002 0.4683; 0.8318 0.2489 0.4764; 0.6695 0.1634 0.7247; 0.8401 0.4167 0.7224; 0.6690 0.5013 0.9594; 0.8398 0.7462 0.9663; 0.8355 0.9186 0.2167; 0.6725 0.5021 0.4850; 0.8373 0.7535 0.4763; 0.6794 0.6730 0.7210; 0.8386 0.9172 0.7252", "Ca": "0.3335 0.0029 0.4714; 0.5091 0.4076 0.7251; 0.3329 0.6734 0.7228; 0.6667 0.0014 0.9714", "Ti": "0.3306 0.6663 0.2183; 0.3286 0.4927 0.4788; 0.8347 0.4152 0.2204; 0.6692 0.6689 0.2227", "N": "0.9993 0.0028 0.2207; 0.1618 0.2493 0.2161; 0.9961 0.1665 0.4692; 0.1525 0.4142 0.4628; 0.9972 0.0054 0.7219; 0.1604 0.2450 0.7260; 0.9959 0.1675 0.9733; 0.1661 0.4141 0.9764; 0.0033 0.5015 0.2203; 0.1645 0.7512 0.2195; 0.9976 0.6626 0.4669; 0.1441 0.9064 0.4641; 0.0018 0.4986 0.7225; 0.1416 0.7619 0.7258; 0.0030 0.6621 0.9767; 0.1642 0.9173 0.9795; 0.3313 0.0030 0.2136; 0.4987 0.2501 0.2219; 0.3296 0.1948 0.4679; 0.5097 0.4191 0.4604; 0.3289 0.9961 0.7336; 0.4987 0.2212 0.7218; 0.3306 0.1677 0.9761; 0.4976 0.4219 0.9843; 0.3294 0.4949 0.2330; 0.5005 0.7515 0.2234; 0.3340 0.6687 0.4639; 0.5213 0.9062 0.4640; 0.3131 0.4867 0.7036; 0.5270 0.7611 0.7223; 0.3314 0.6624 0.9827; 0.4789 0.9041 0.9794; 0.6695 0.0019 0.2300; 0.8347 0.2491 0.2239; 0.6686 0.1681 0.4647; 0.8333 0.4156 0.4671; 0.6752 0.0006 0.7093; 0.8327 0.2534 0.7190; 0.6680 0.1929 0.9774; 0.8373 0.4204 0.9767; 0.6641 0.4984 0.2205; 0.8385 0.7512 0.2244; 0.6732 0.6648 0.4649; 0.8355 0.9156 0.4675; 0.6930 0.5135 0.7252; 0.8397 0.7523 0.7190; 0.6701 0.6670 0.9796; 0.8557 0.9039 0.9751"}}, "run_times": ["one route's r²SCAN+rVV10 relaxations and elastic bands in our DFT code, with starts and steps from PET-MAD (96 atoms): 480 s on 8 vCPUs (AMD EPYC 9755).", "a search for paths with PET-MAD, and its r²SCAN+rVV10 saddles in our DFT code, 2 runs (96 atoms): 3,144 to 7,376 s each on 16 vCPUs (AMD EPYC 9755).", "r²SCAN+rVV10 single points in our DFT code, with a search for lower electronic states and Bader charges (96 atoms): 505 s on 8 vCPUs (AMD EPYC 9755).", "the phases, bands and saddle relaxed again in r²SCAN, in our DFT code, with steps from PET-MAD (96 atoms): 464 s on 8 vCPUs (AMD EPYC 9755).", "r²SCAN single points in our DFT code, with a search for lower electronic states (96 atoms): 184 s on 8 vCPUs (AMD EPYC 9755).", "the phases, bands and saddle relaxed again in PBEsol, in our DFT code, with steps from PET-MAD (96 atoms): 460 s on 8 vCPUs (AMD EPYC 9755).", "PBEsol single points in our DFT code, with a search for lower electronic states (96 atoms): 48 s on 8 vCPUs (AMD EPYC 9755).", "the phases, bands and saddle relaxed again in LDA, in our DFT code, with steps from PET-MAD (96 atoms): 348 s on 8 vCPUs (AMD EPYC 9755).", "LDA single points in our DFT code, with a search for lower electronic states (96 atoms): 44 s on 8 vCPUs (AMD EPYC 9755).", "HSE06 single points in our DFT code, with a search for lower electronic states (96 atoms): 51 s on one H100.", "r²SCAN+rVV10 single points in our DFT code, with a search for lower electronic states and Berry phases (96 atoms): 711 s on 8 vCPUs (AMD EPYC 9755).", "r²SCAN single points in our DFT code, with a search for lower electronic states and Berry phases (96 atoms): 389 s on 8 vCPUs (AMD EPYC 9755).", "PBEsol single points in our DFT code, with a search for lower electronic states and Berry phases (96 atoms): 127 s on 8 vCPUs (AMD EPYC 9755).", "LDA single points in our DFT code, with a search for lower electronic states and Berry phases (96 atoms): 79 s on 8 vCPUs (AMD EPYC 9755)."]}